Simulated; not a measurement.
{"formula": "FeIr3", "space_group": "Cmmm", "property": "magnetic moments under pressure", "method": {"name": "r²SCAN, from cells of slightly less and more volume with the shape and atoms relaxed, at 0 K", "program": "dft", "known_error": "In our tests of r²SCAN on three strongly magnetic metals, the net moment's fall with pressure was within 12% of the measured one in two of them, but three times too small in YFe₂, and in 29 crystals whose d ln m/d ln V was 1 or more, another meta-GGA found no magnetic order in half, and typically differed by a factor of two in the rest."}, "notes": ["The values leave out spin–orbit coupling.", "The remaining notes are on the crystal's structure and ground state.", "r²SCAN puts the magnetic metals Cr, Fe and Co too low in energy beside many of their compounds, so one that has been made can seem unstable, most of all where that element is among its competing phases.", "r²SCAN can give a metal moments that are too large, or that the real one lacks, and can choose the wrong order."], "values": {"log_moment_slope_with_log_volume": 0.63, "hydrostatic_bulk_modulus_GPa": 310}, "structure": {"cell": {"a": 5.424, "b": 7.513, "c": 2.713}, "sites": [["Fe", "2a", 0, 0, 0], ["Ir", "2b", 0.5, 0, 0], ["Ir", "4f", 0.25, 0.25, 0.5]], "relaxed_in": "r²SCAN", "starting_structure": "a calculated one from the Alexandria database"}, "ground_state": {"method": "r²SCAN", "program": "dft", "energy_above_hull_meV_per_atom": 7, "magnetic_order": "antiferromagnetic"}, "notes_on_the_results": {"notes": ["With 2% less and more volume (steps of 0.02 in ln V), and the shape and atoms relaxed, in the same magnetic order, the pressure changes by +6.51 and −5.91 GPa, which is a bulk modulus of 310 GPa. Each 1% of volume changes a by 0.37%, b by 0.30% and c by 0.33%.", "The integral of the spin density's size, which is 0.91 μB per atom, changes by −1.30% when squeezed and by +1.21% when stretched, so d ln m/d ln V is 0.63."]}, "run_times": {"this_property": ["r²SCAN relaxation in a fixed cell, 6 runs (8 atoms, 784 k-points, spin-polarised, 1 step): 14 to 18 s each on 16 vCPUs (AMD EPYC), summing to 1.7 min."]}}